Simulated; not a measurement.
{"formula": "CsGaCl4", "space_group": "Pnma", "property": "surface energy and band edges", "of": {"face": "(1 0 0)", "termination": "Cl (out of 3 Cl), with Ga at 1.86 Å, 2 Cl (out of 3 Cl) at 1.97 Å, Cs at 3.09 Å, Cl at 3.63 Å, Cl at 4.18 Å, Cs at 4.72 Å and 3 Cl at 5.83 Å beneath it as cut"}, "method": {"name": "r²SCAN+rVV10 on a slab", "program": "dft"}, "notes": ["The cut isn't flat, but goes round some atoms.", "The cut breaks 9.2 Cs–Cl (3.52 Å) bonds per nm², for the two new faces together.", "The slab is bare and stoichiometric. A learned potential (PET-OMat) chose its cut and starting positions, from which r²SCAN+rVV10 relaxed it, with its middle held.", "The remaining notes are on the crystal's structure and ground state.", "The gap of a halide in r²SCAN+rVV10 is typically 25 to 35% too narrow, by our tests."], "caution": "Some of these results are doubtful; see the notes after them.", "structure": {"cell": {"a": 11.607, "b": 7.006, "c": 9.259}, "sites": [["Cs", "4c", 0.1796, 0.25, 0.1707], ["Ga", "4c", 0.0741, 0.25, 0.6927], ["Cl", "4c", 0.2262, 0.25, 0.555], ["Cl", "4c", 0.4136, 0.25, 0.9283], ["Cl", "8d", 0.0835, 0.0002, 0.8334]], "relaxed_in": "r²SCAN+rVV10", "starting_structure": "a measured one from the Crystallography Open Database", "slab": {"atoms": 24, "thickness_A": 11.6, "surface_cell": {"a": 7.01, "b": 9.26, "gamma": 90.0}}}, "values": {"surface_energy_J_per_m2": null, "ionisation_energy_eV": null, "electron_affinity_eV": null}, "ground_state": {"method": "r²SCAN+rVV10", "program": "dft", "energy_above_hull_meV_per_atom": 0, "magnetic_order": "none"}, "notes_on_the_results": {"notes": ["More than 3.5 Å below the face, neighbouring atoms move 0.5 Å against each other as the slab relaxes, so it may no longer be a piece of this crystal. So its figures are unreliable, and none is given as a value."], "on_the_method": {"known_error": "None applies, since it gives no value."}}, "run_times": {"this_property": ["The learned potential PET-OMat, first guess at the structure, which DFT may not use (24 atoms): 12 s on 4 vCPUs (AMD EPYC).", "The learned potential PET-OMat, screening and relaxations of candidate slabs, 4 runs (at most 128 atoms): from 75 s (1 face) to 15 min (13 faces) on 16 vCPUs (AMD EPYC), summing to 23 min.", "r²SCAN+rVV10 relaxation in a fixed cell, 6 runs (6 k-points, cell with vacuum): from 19 s (24 atoms, 5 steps) to 75 s (72 atoms, 7 steps) on 16 vCPUs (AMD EPYC), summing to 4.3 min.", "r²SCAN+rVV10 single point, 6 runs (cell with vacuum): from 14 s (24 atoms, 9 k-points) to 32 s (72 atoms, 6 k-points) on 16 vCPUs (AMD EPYC), summing to 2.3 min.", "r²SCAN+rVV10 single point, 5 runs (24 atoms): from 18 s (18 k-points) to 36 s (9 k-points, cell with vacuum) on 4 vCPUs (AMD EPYC), summing to 2.0 min.", "r²SCAN+rVV10 single point with band energies, 2 runs (bands at 14 k-points, cell with vacuum): 70 s (48 atoms, 9 k-points) and 91 s (72 atoms, 6 k-points) on 16 vCPUs (AMD EPYC).", "r²SCAN+rVV10 single point with band energies, 2 runs (24 atoms, bands at 1 k-point): 16 s (8 k-points) and 19 s (12 k-points) on 4 vCPUs (AMD EPYC).", "HSE06 single point (24 atoms, 8 k-points): 16 s on 32 vCPUs (AMD EPYC).", "HSE06 single point, 2 runs (4 k-points, cell with vacuum): 33 s (24 atoms) and 1.7 min (48 atoms) on 16 vCPUs (AMD EPYC).", "Together these used 9.6 vCPU-hours.", "These runs were for 4 cuts of its faces together."]}}